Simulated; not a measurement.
{"formula": "Na5CrBr8", "space_group": "Cmmm", "property": "Bader charges", "method": {"name": "r²SCAN+U+rVV10 (U = 1 eV on Cr), with Bader's analysis of the density", "program": "our DFT code", "known_error": "In our tests on over 100 crystals, our DFT code's and VASP's mean charges of an element differed by 0.01 e in the median, and by about 0.3 e at most, in perchlorates, where our DFT code's match a calculation with all the electrons."}, "notes": ["Sites are numbered by element in the order of the structure's list, and are given only where an element's atoms differ by 0.05 e or more.", "A Bader charge is not an oxidation state: in a salt it's usually smaller, and in an alloy it also counts how the atoms share the space.", "Our own script averages the atoms' charges, and gives any maximum of the density on a bond between two like atoms of a non-metal or metalloid to those atoms.", "The remaining notes are on the crystal's structure and ground state.", "In our tests on five chlorides and bromides, the gap in r²SCAN with a U was up to 1.5 eV too narrow.", "r²SCAN+U+rVV10 can choose the wrong magnetic order, or give one to a crystal that really has none."], "caution": "The crystal's structure or ground state is in some doubt; see the notes after the results.", "structure": {"cell": {"a": 8.196, "b": 11.502, "c": 8.264}, "sites": [["Na", "2a", 0, 0, 0], ["Na", "8m", 0.25, 0.25, 0.2424], ["Cr", "2d", 0, 0, 0.5], ["Br", "4i", 0, 0.2552, 0], ["Br", "4j", 0, 0.2218, 0.5], ["Br", "8o", 0.2216, 0, 0.2854]], "relaxed_in": "r²SCAN+U+rVV10 (U = 1 eV on Cr)", "starting_structure": "a calculated one, made by putting other elements into a structure from the Materials Project or the Crystallography Open Database and relaxing it with the learned potential PET-OMat"}, "values": {"mean_charges_e": {"Na": 0.87, "Cr": 1.51, "Br": -0.73}, "charges_of_unlike_sites_e": {"Br1": -0.86, "Br2": -0.7, "Br3": -0.68}, "mean_basin_volumes_Å3": {"Na": 9.4, "Cr": 10.3, "Br": 40.5}}, "ground_state": {"method": "r²SCAN+U+rVV10", "program": "our DFT code", "energy_above_hull_meV_per_atom": 21, "magnetic_order": "ferromagnetic", "kind_of_order_is_decided_in_this_method": false}, "notes_on_the_results": {"notes": ["The basins leave out 2% of the cell, where the density is under 0.001 electrons per bohr³.", "The remaining notes are on the crystal's structure and ground state.", "The magnetic order is undecided, since the lowest states are too close to rank with confidence. The spins lie 7.1 Å or more apart and hardly couple, so they would be paramagnetic at all but the lowest temperatures."]}, "run_times": {"this_property": ["Our DFT code, r²SCAN+U+rVV10 single point with Bader charges (14 atoms, 128 k-points, spin-polarised): 19 s on 16 vCPUs (AMD EPYC)."]}}